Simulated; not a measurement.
{"film": "NiAl", "face": "NiAl(110)", "precursor": "Ni(PF3)4", "co_reactants": ["AlCl3", "H2"], "about": "A calculated cycle of thermal atomic layer deposition (ALD), in growth on one face of the film itself, so it says nothing of nucleation on another material. Its values are calculated, and use a measurement only where they say so. The precursor and the process may never have been tried, and volatility wasn't calculated. * marks an adsorbed species, (g) a gas and (s) a solid. Formulas show which atoms are joined, and no multiple bonds.", "caveat": "In rev-vdW-DF2's tests of this slab with Cl, CO and an adatom, a finer k-mesh than the energies' moved an energy of adsorption by up to 0.02 eV (1.2%), a wider cell (where the site was the same) by 0.01 eV (1.1%), and more held layers by 0.04 eV (2.9%), where the percentages are of those energies' mean size.", "series": ["Thermal ALD on NiAl(110) with AlCl3 and then H2, in which the metal's precursor changes", "Thermal ALD on NiAl(110) from Ni(PF3)4, in which the co-reactant changes", "Thermal ALD from Ni(PF3)4 and AlCl3 and then H2, in which the film or its face changes"], "conditions": "Ni(PF3)4 at 10 Pa for 2 s, then AlCl3 at 100 Pa for 10 s, then H2 at 100 Pa for 10 s, each followed by 5 s in vacuum. Single AlCl3 units are in equilibrium with larger molecules, which are taken to land as such units with no barrier.", "method": {"slab": "The slab was cut from the crystal at rev-vdW-DF2's lattice (a = 2.881 Å), and is 6.2 Å thick, with its lowest 50% of atoms held and Al and Ni outermost. In rev-vdW-DF2 it had the lowest surface energy of 8 endings of 5 low-index faces that aren't polar, each in its smallest cell, at chemical potentials midway between those of the film's equilibria with its two neighbouring solids.", "dft": "Plane-wave PAW DFT in our DFT code. Each adsorbed fragment and each step was calculated alone on a slab about 11 to 14 Å wide. Learned potentials proposed poses and paths, and rev-vdW-DF2 gave the structures and the adsorbates' harmonic vibrations. r²SCAN+rVV10, optB88-vdW and RPBE are single points on those. optB88-vdW is close kin to rev-vdW-DF2, so their agreement shows little. RPBE has no dispersion, and can leave a molecule unbound on those structures, which acts as a false barrier to its landing, so its kinetics means little for bulky precursors.", "network": "The steps were listed by rule: the loss of each ligand, the scissions of small fragments, chosen transfers of H and of ligands, and the ways to volatile products. A step outside that list may be faster. A metal complex or silane that any of our cycles doses is taken only in the pose in which it lands, even where a step makes it on the face. Some have a form that is lower by 0.2 to about 2 eV, so such a step can be far too slow. The co-reactant by itself runs on all this cycle's steps, which depend on the precursor's ligands, so its own deposit, and whether growth counts as self-limited, can differ greatly between cycles on one face.", "rates": "Harmonic transition-state theory, on the adsorbates' own modes less a saddle's lowest, with those under 50 cm⁻¹ raised to that, and ideal gases with their full entropy. There's no tunnelling, and equivalent paths count once. Diffusion and a molecule's landing in its adsorbed state are assumed to have no barrier. An atom joins or leaves a solid, with no barrier, as a bare adatom. On a flat face a lone one usually lies well above the solid, so the last ligand may leave more easily at a real step or island. A metal atom can also do so with one of the face's O, as at a kink, and in a further run with one halogen. Either can give etching, which may or may not be real. Where DFT's layers of a compound film's own elements, or of Al or Zn, gather into islands, atoms also pass straight between those and the solids, which can speed etching as well as growth, though a step's values are a lone adatom's. Other atoms first have to leave theirs.", "simulation": "Our own mean-field rate equations, with 15 sites a nm² and nothing fitted to measurements, ran from the clean face for up to 100 cycles. Residues can go on building up for thousands, so even a growth that isn't marked as still changing may later fall, or stop. By-products never return, one with a metal, Si or B but no C or H leaves no faster than its vapour pressure in that functional allows (where it isn't also a reactant, and the calculated solids and 100 Pa of O2 can make it up; RPBE's is often many powers of ten above the others', and can give false etching), and the face keeps its structure. In a cycle, residues stay on top and block the face, and a solid that their chemical potentials favour is only noted. The precursor was also run by itself, on the steps that all its cycles on this face share, and once more with its metal's carbides, nitrides, oxides and phosphides free to grow and one atomic layer of the film within reach. Any carbon of its own can also become graphite, with no barrier, in a third such run, and in no other. In those three its own O, and its N except on a nitride, are crowded as its other fragments are. No other solid has a surface of its own, so the model can miss the growth of an oxide that ends a real window. The cycles ended sooner only where they repeated exactly, or were very slow to integrate. Any others are marked as still changing if their deposit varied by over 5% plus 0.005 atoms a nm² in the last 30, unless they swing. A swing's mean can depend on the time steps. The metal and each calculated compound of the film's two elements can grow, with no barrier to nucleation or to mixing, though a bare metal atom reaches a compound only through its pure solid, and one atomic layer of the earlier film can react in each cycle, or in the whole of a reactant's run by itself. Many windows rest on that depth. Bare foreign adatoms that are under 1e-20 a site name no solid, unless the face also holds islands of them, or bare carbon chains.", "crowding": "A fragment's binding weakens as in DFT's layers of it, or of one with the same two or more atoms other than H, and steeply beyond the densest, which a small cell can make too sharp for a large ligand. Any other, and NH3, is raised by the layer's spreading pressure times its van der Waals footprint, and if it's volatile by at most its binding. Any attraction in DFT's layers is left out, unless single atoms gather into islands. A gas with a calculated vapour pressure counts as volatile above 1e-4 Pa, a sharp switch that can itself start or stop the growth. Only this cycle's own layers lend their curves, so another cycle on this face may crowd the same fragment differently. A molecule that may lie on top of the layer takes almost no room, so one that evaporates slowly can pile up past a layer. A metal complex's saddle is raised as its reactants are, and any other by the mean of its two sides. There are no hydrogen bonds between unlike species, so NH3 and H2O are hindered too much. In 5678 of our rev-vdW-DF2 calculations of a fragment or a saddle in a layer of another, made after this rule was chosen, the mean rise was 0.52 eV, and 0.80 eV by this rule, whose mean error was 0.50 eV (77% of the rises' mean size). 40% of those layers were of O, CO, Cl or F, and 75% on pure metals. A full layer can jam, since a step's products need their whole size in it, which can give a false lack of growth. Growth can be very sensitive to those sizes: making one residue 7% smaller cut one cycle's a hundredfold, and giving fragments that differ only in H their own sizes, in place of one, moved some onsets by over 200 K, in several functionals alike. The model also assumes that H crowds only H, that bare metal atoms crowd only each other, that a co-reactant's own O, N, halogen, Si, B, Al or Zn species crowd only each other (but for O beside a halide or oxide precursor), and that all the rest crowd each other. In DFT's layers those groups do crowd each other. The assumption stands in for a real layer's defects and for reactions on top of it, so the groups' amounts can add up to more than a real face holds. One further run has a single group."}, "checks_against_measurements": ["This model missed our pass mark against published processes (70% of each outcome right, and temperatures within 50 K, better than guessing their median and 75% in order). So did an earlier version, whose cases guided its changes. It ran at its own doses, on flat faces, and is fitted to no case, but wasn't built blind to any. Growth counted, self-limited or not, at any temperature that the paper tried, unless one foreign solid stayed favoured. The figures are rev-vdW-DF2's. Its new cases are too few for a pass. Of 6 processes that grew the metal, it grew it in 3, but all of those are just old cases with one more dose. In 6 that grew an oxide or a nitride, it grew no metal, but nothing else either. For 7 precursors, its temperatures of decomposition were a mean 219 K from the published ones (42% of the absolute temperature; +162 K with its sign), or 120 K (23%; +40 K) if their carbon can become graphite, against 85 K for guessing their median. Many of the published ones are only upper bounds, and one is disputed. On the old cases, which are no test of the changes, it grew the metal in 19 of the 24 that did (RPBE in 4, and rev-vdW-DF2 in 2 if every adsorbate crowds every other), and wrongly in 3 of the 11 that didn't. It was off by 78 K (16%; +58 K) in 18 lowest reported temperatures of growth, against 47 K for guessing, and by 267 K (50%; +255 K) in 8 of decomposition, or 126 K (24%; +37 K) with graphite, against 86 K. Temperatures outside 50 to 650 °C count as those ends, and without graphite 9 of the 15 precursors didn't decompose below 650 °C. Most of the processes that grew the metal burn the ligands of Ru, Rh or Ir, and none confirms the model's growth from a chloride, or of a silicide or an aluminide.", "Against the tabulated enthalpies of 26 whole reactions of 12 precursors (halides, carbonyls and RuO₄), for each molecule of precursor, the mean absolute error was 1.57 eV (47% of the mean size) in rev-vdW-DF2, 1.59 (47%) in r²SCAN+rVV10, 1.94 (57%) in optB88-vdW and 1.76 (52%) in RPBE. Every one was too far uphill in every method, so the methods' spread doesn't show this error. VASP repeated three of them in all but RPBE, and was a further 0.05 to 0.36 eV uphill (2% to 13% of the error). In rev-vdW-DF2, 93 differences between them of over 0.3 eV (5.1 on average) were 15% off, and 95% had the right sign. So rev-vdW-DF2 missed our pass mark (0.5 eV and 15%). For 3 that burn two precursors' ligands, the mean absolute error was 5.53 eV (8.9% of the mean size) in rev-vdW-DF2, 4.46 (7.1%) in r²SCAN+rVV10, 5.67 (9.1%) in optB88-vdW and 4.88 (7.8%) in RPBE. So rev-vdW-DF2 missed our pass mark (the same).", "Against 15 barriers of small molecules on Ru, Rh, Ir and NiAl, derived from measurements (three are those of functionals that match molecular beams, one of them RPBE), the mean absolute error was 0.41 eV (46% of the mean size) in rev-vdW-DF2, 0.50 (55%) in r²SCAN+rVV10, 0.35 (39%) in optB88-vdW and 0.16 (18%) in RPBE. On average rev-vdW-DF2 put the 7 from the gas 0.56 eV (77%) too low, the 5 splittings on the surface 0.29 eV (31%) too low and the 3 recombinations 0.28 eV (22%) too high. In rev-vdW-DF2, 29 differences between them of over 0.2 eV (0.87 on average) were 58% off, and 86% had the right sign. So rev-vdW-DF2 missed our pass mark (0.2 eV and 25%, with differences under 50% off and 85% right in sign). RPBE met it. Trends between faces are barely tested. No measured case had a halogen, a precursor or a large ligand, or was on Mo or a silicide.", "Against 9 binding energies of H, O and small molecules on Ru, Rh and Ir, derived from measurements, the mean absolute error was 0.33 eV (29% of the mean size) in rev-vdW-DF2, 0.49 (43%) in r²SCAN+rVV10, 0.33 (29%) in optB88-vdW and 0.29 (25%) in RPBE. In rev-vdW-DF2, all of them were too strong. RPBE's error is mostly that of NH₃ and two alkanes, which it binds too weakly or not at all. In rev-vdW-DF2, 7 differences between them of over 0.2 eV (0.61 on average) were 25% off, and 100% had the right sign. So rev-vdW-DF2 missed our pass mark (0.2 eV and 25%, with differences under 50% off and 85% right in sign). Trends between faces are barely tested. No measured case had a halogen, a precursor or a large ligand, or was on Mo or a compound."], "this_network": {"fragments": 41, "steps": {"with a saddle": 40, "with no saddle on their lowest proposed path": 4, "dropped, since a fragment of theirs falls apart by itself": 2}, "layers": 9}, "how_steps_are_given": "Each functional's list is the reaction energy and the barrier (electronic, in eV), and log10 of the rate constant per second at 200, 300 and 400 °C. All are for the bare face, and count from reactants that lie apart, so crowding changes them. A rate is the constant times each reactant's coverage, and a landing's is for one site at its dose's pressure. The bonds and the prefactor are rev-vdW-DF2's, and the prefactor goes with the electronic barrier at 300 °C. The lists of fastest steps rank only scissions, chosen transfers and desorption, and not additions or most other reverse steps, which may be faster.", "cycle": {"simulation": "rev-vdW-DF2's at 400 °C", "outcome": "no growth of NiAl; a dose converts or removes nearly all of the main solid within reach, so the amounts may depend on that assumed depth", "route": "A closed route for one unit of film, which doesn't run at any useful rate. It's pieced together from the commonest steps in any of that simulation's cycles, with a preference for taking up a co-reactant and for ordinary by-products.", "net": {"reaction": "Ni(PF3)4(g) + 1/2 [AlCl3]2(g) + 3/2 H2(g) → NiAl(s) + 4 PF3(g) + 3 HCl(g)", "electronic energy, and free energy at 200, 300 and 400 °C with each gas at 1 bar, in eV": {"rev-vdW-DF2": [4.23, 0.94, 0.31, -0.31], "r²SCAN+rVV10": [5.15, 1.86, 1.23, 0.61], "optB88-vdW": [4.51, 1.22, 0.59, -0.03], "RPBE": [3.53, 0.24, -0.39, -1.01]}, "agreement": "The functionals disagree on the sign at 300 °C, where they differ by up to 1.62 eV, or 257% of its mean size.", "by_other_methods": {"about": "Enthalpy at 298 K, partly from measurement. The gases and the solid's free atoms are in each method, in Gaussians, with rev-vdW-DF2's vibrations. The atoms condense by their elements' measured enthalpies of sublimation (CRC Handbook, 2000), and a compound forms from its elements in rev-vdW-DF2. It has no spin–orbit coupling, whose lowering of a heavy atom would put deposition further downhill. No rate or simulation uses it. Against the tabulated enthalpies of 12 reductions of gaseous halides and oxides by H₂, the mean absolute error was 0.46 eV (20% of the mean size) in ωB97M-V, 0.55 (23%) in ωB97M(2) and 0.35 (15%) in CCSD(T). So ωB97M-V missed our pass mark (0.5 eV and 15%). On the 26 reactions by which the slabs' methods were checked, the mean absolute error was 0.72 eV (21% of the mean size) in ωB97M-V, 0.85 (25%) in ωB97M(2) and 0.32 (9.4%) in CCSD(T). On the 3 that burn ligands, the mean absolute error was 1.68 eV (2.7% of the mean size) in ωB97M-V, 1.68 (2.7%) in ωB97M(2) and 0.32 (2.1%) in CCSD(T) (on the 1 that gave a value). No scored case had Rh or Ir. The double hybrid ωB97M(2) can break down on Ni and Co complexes: it gives 4.0 eV for Ni(CO)4 → Ni + 4 CO, over twice CCSD(T)'s 1.9. No scored case had Co.", "enthalpy_at_25_°C_eV": {"CCSD(T)": 4.35, "ωB97M-V": 3.53, "ωB97M(2)": 6.2}}}, "doses": [{"dose": "Ni(PF3)4", "sum": "1/2 NiAl(s) + Ni(PF3)4(g) → 1/2 Ni3Al(s) + 4 PF3(g)", "steps": [{"step": "Ni(PF3)4(g) → Ni(PF3)4*", "rev-vdW-DF2": [-0.45, 0.0, 3.6, 3.1, 2.7], "r²SCAN+rVV10": [-0.52, 0.0, 3.6, 3.6, 3.3], "optB88-vdW": [-0.63, 0.0, 3.6, 3.6, 3.5], "RPBE": [0.18, 0.18, -3.0, -2.4, -2.0]}, {"step": "Ni(PF3)4* → Ni(PF3)3* + PF3*", "rev-vdW-DF2": [-1.19, 1.29, 0.2, 2.5, 4.2], "r²SCAN+rVV10": [-1.48, 1.52, -2.3, 0.5, 2.5], "optB88-vdW": [-1.08, 1.2, 1.1, 3.3, 4.9], "RPBE": [-0.23, 1.47, -1.8, 1.0, 2.9], "bonds_at_the_saddle": "Ni–P 3.19 Å", "log10_prefactor": 13.9}, {"step": "Ni(PF3)3* → Ni(PF3)2* + PF3*", "rev-vdW-DF2": [-0.34, 0.22, 10.2, 10.6, 10.9], "r²SCAN+rVV10": [-0.39, 0.21, 10.2, 10.6, 10.9], "optB88-vdW": [-0.29, 0.2, 10.3, 10.7, 11.0], "RPBE": [-0.38, 0.23, 10.1, 10.5, 10.8], "bonds_at_the_saddle": "Ni–P 3.38 Å", "log10_prefactor": 12.5}, {"step": "Ni(PF3)2* → Ni(PF3)* + PF3*", "rev-vdW-DF2": [0.34, 0.54, 6.8, 7.8, 8.5], "r²SCAN+rVV10": [0.35, 0.54, 6.8, 7.8, 8.5], "optB88-vdW": [0.37, 0.54, 6.8, 7.8, 8.5], "RPBE": [0.26, 0.56, 6.5, 7.6, 8.3], "bonds_at_the_saddle": "Ni–P 2.59 Å", "log10_prefactor": 12.5}, {"step": "Ni(PF3)* → Ni* + PF3*", "rev-vdW-DF2": [0.37, 0.79, 3.9, 5.4, 6.4], "r²SCAN+rVV10": [0.33, 0.71, 4.8, 6.1, 7.0], "optB88-vdW": [0.4, 0.85, 3.3, 4.9, 5.9], "RPBE": [0.5, 1.04, 1.3, 3.2, 4.5], "bonds_at_the_saddle": "Ni–F 2.41 Å", "log10_prefactor": 12.3}, {"step": "PF3* → PF3(g)", "times": "4", "rev-vdW-DF2": [1.03, 1.03, 6.4, 8.1, 9.3], "r²SCAN+rVV10": [1.39, 1.39, 2.6, 5.0, 6.6], "optB88-vdW": [1.01, 1.01, 6.6, 8.3, 9.4], "RPBE": [0.5, 0.5, 12.1, 12.8, 13.1], "log10_prefactor": 17.2}, {"step": "Ni* → Ni(s)", "reaction_energy_eV": {"rev-vdW-DF2": -0.96, "r²SCAN+rVV10": -1.2, "optB88-vdW": -0.92, "RPBE": -0.87}}, {"step": "3/2 NiAl(s) → 1/2 Ni3Al(s) + Al*", "times": "1/3", "reaction_energy_eV": {"rev-vdW-DF2": 1.28, "r²SCAN+rVV10": 1.45, "optB88-vdW": 1.21, "RPBE": 1.41}}, {"step": "3 Ni(s) + Al* → Ni3Al(s)", "times": "1/3", "reaction_energy_eV": {"rev-vdW-DF2": -1.93, "r²SCAN+rVV10": -1.96, "optB88-vdW": -1.88, "RPBE": -2.0}}]}, {"dose": "AlCl3", "sum": "1/2 Ni3Al(s) + 1/2 [AlCl3]2(g) → 3/2 NiAl(s) + 3 Cl*", "steps": [{"step": "[AlCl3]2(g) → 2 AlCl3*", "times": "1/2", "rev-vdW-DF2": [-2.12, 0.0, 4.6, 3.9, 2.5], "r²SCAN+rVV10": [-2.22, 0.0, 4.7, 4.5, 3.7], "optB88-vdW": [-2.17, 0.0, 4.7, 4.1, 2.8], "RPBE": [-0.65, 0.0, 2.6, 1.1, 0.0]}, {"step": "AlCl3* → AlCl2* + Cl*", "rev-vdW-DF2": [0.25, 0.35, 9.1, 9.7, 10.2], "r²SCAN+rVV10": [0.15, 0.31, 9.5, 10.1, 10.5], "optB88-vdW": [0.33, 0.4, 8.5, 9.3, 9.8], "RPBE": [0.35, 0.47, 7.9, 8.7, 9.3], "bonds_at_the_saddle": "Al–Cl 2.91 Å", "log10_prefactor": 12.8}, {"step": "AlCl2* → AlCl* + Cl*", "rev-vdW-DF2": [0.41, 0.45, 7.8, 8.6, 9.2], "r²SCAN+rVV10": [0.33, 0.43, 8.1, 8.8, 9.4], "optB88-vdW": [0.46, 0.48, 7.5, 8.4, 9.0], "RPBE": [0.5, 0.54, 6.9, 7.9, 8.6], "bonds_at_the_saddle": "Al–Cl 3.14 Å", "log10_prefactor": 12.6}, {"step": "AlCl* → Al* + Cl*", "rev-vdW-DF2": [1.08, 1.11, 0.6, 2.6, 4.1], "r²SCAN+rVV10": [1.2, 1.29, -1.3, 1.1, 2.7], "optB88-vdW": [1.1, 1.12, 0.4, 2.5, 4.0], "RPBE": [1.43, 1.47, -3.2, -0.5, 1.4], "bonds_at_the_saddle": "Al–Cl 3.38 Å", "log10_prefactor": 12.4}, {"step": "5/4 Ni3Al(s) + Al* → 3/4 Ni5Al3(s)", "times": "2/5", "reaction_energy_eV": {"rev-vdW-DF2": -1.41, "r²SCAN+rVV10": -1.49, "optB88-vdW": -1.36, "RPBE": -1.52}}, {"step": "1/2 Ni5Al3(s) + Al* → 5/2 NiAl(s)", "times": "3/5", "reaction_energy_eV": {"rev-vdW-DF2": -1.19, "r²SCAN+rVV10": -1.42, "optB88-vdW": -1.12, "RPBE": -1.33}}]}, {"dose": "H2", "sum": "3/2 H2(g) + 3 Cl* → 3 HCl(g)", "steps": [{"step": "H2(g) → H2*", "times": "3/2", "rev-vdW-DF2": [-0.04, 0.0, 5.8, 5.7, 5.7], "r²SCAN+rVV10": [-0.04, 0.0, 5.8, 5.7, 5.7], "optB88-vdW": [-0.05, 0.0, 5.8, 5.7, 5.7], "RPBE": [0.01, 0.01, 5.8, 5.7, 5.7]}, {"step": "H2* → 2 H*", "times": "3/2", "note": "Its top is the highest of several saddles.", "rev-vdW-DF2": [-0.57, 0.21, 8.8, 9.0, 9.2], "r²SCAN+rVV10": [-0.86, 0.01, 10.9, 10.8, 10.7], "optB88-vdW": [-0.44, 0.33, 7.5, 8.0, 8.3], "RPBE": [-0.36, 0.38, 6.9, 7.5, 7.9], "bonds_at_the_saddle": "H–H 1.26 Å", "log10_prefactor": 10.9}, {"step": "Cl* + H* → HCl*", "times": "3", "rev-vdW-DF2": [1.12, 1.27, 1.0, 3.3, 4.9], "r²SCAN+rVV10": [1.4, 1.53, -1.8, 1.0, 3.0], "optB88-vdW": [1.07, 1.26, 1.1, 3.4, 5.0], "RPBE": [0.75, 1.06, 3.2, 5.1, 6.5], "bonds_at_the_saddle": "Cl–H 1.49 Å", "log10_prefactor": 14.4}, {"step": "HCl* → HCl(g)", "times": "3", "rev-vdW-DF2": [0.23, 0.23, 11.6, 11.9, 12.1], "r²SCAN+rVV10": [0.24, 0.24, 11.6, 11.9, 12.1], "optB88-vdW": [0.27, 0.27, 11.2, 11.6, 11.9], "RPBE": [0.0, 0.0, 13.0, 13.1, 13.1], "log10_prefactor": 14.0}]}]}, "competing_reactions": {"fastest_steps_of_each_reactant_and_ligand": {"Ni(PF3)4*": [{"step": "Ni(PF3)4* → Ni(PF3)4(g)", "rev-vdW-DF2": [0.45, 0.45, 12.9, 13.1, 13.1], "r²SCAN+rVV10": [0.52, 0.52, 12.1, 12.9, 13.1], "optB88-vdW": [0.63, 0.63, 10.9, 11.9, 12.6], "RPBE": [-0.18, 0.0, 13.0, 13.1, 13.1], "log10_prefactor": 17.0}, {"step": "Ni(PF3)4* → Ni(PF3)3* + PF3*", "values": "as above"}], "AlCl3*": [{"step": "AlCl3* → AlCl2* + Cl*", "values": "as above"}, {"step": "AlCl3* → AlCl3(g)", "rev-vdW-DF2": [1.69, 1.69, -0.9, 2.0, 4.1], "r²SCAN+rVV10": [1.83, 1.83, -2.4, 0.8, 3.0], "optB88-vdW": [1.73, 1.73, -1.4, 1.6, 3.7], "RPBE": [0.78, 0.78, 8.7, 10.0, 10.8], "log10_prefactor": 16.9}], "H2*": [{"step": "H2* → H2(g)", "rev-vdW-DF2": [0.04, 0.04, 11.8, 11.7, 11.6], "r²SCAN+rVV10": [0.04, 0.04, 11.8, 11.7, 11.6], "optB88-vdW": [0.05, 0.05, 11.6, 11.6, 11.5], "RPBE": [-0.01, 0.0, 12.3, 12.1, 11.9], "log10_prefactor": 12.0}, {"step": "H2* → 2 H*", "values": "as above"}], "PF3*": [{"step": "PF3* → PF3(g)", "values": "as above"}, {"step": "PF3* → PF2* + F*", "rev-vdW-DF2": [-0.15, 0.68, 6.3, 7.6, 8.4], "r²SCAN+rVV10": [-0.08, 0.84, 4.6, 6.2, 7.2], "optB88-vdW": [-0.19, 0.62, 6.9, 8.1, 8.8], "RPBE": [-0.08, 0.8, 5.1, 6.5, 7.5], "bonds_at_the_saddle": "P–F 2.39 Å", "log10_prefactor": 13.5}]}, "the_precursor_alone": {"about": "One dose and purge of the precursor on the clean face at 400 °C, in rev-vdW-DF2's simulation.", "gases_given_off_less_taken_up_per_nm2": {}, "left_on_each_nm2": {}}, "by_thermodynamics": {"about": "Each reactant's most favourable overall reaction by itself or with the film, whatever its rate, among the calculated solids and this network's gases, by rev-vdW-DF2's free energy at 300 °C.", "Ni(PF3)4": {"reaction": "5 NiAl(s) + Ni(PF3)4(g) → 4 AlF3(s) + 3 Ni2P(s) + AlP(s)", "electronic energy, and free energy at 200, 300 and 400 °C with each gas at 1 bar, in eV": {"rev-vdW-DF2": [-18.67, -17.05, -16.72, -16.39], "r²SCAN+rVV10": [-20.41, -18.78, -18.45, -18.12], "optB88-vdW": [-20.08, -18.45, -18.12, -17.79], "RPBE": [-14.41, -12.79, -12.46, -12.13]}, "agreement": "The functionals agree on the sign at 300 °C, where they differ by up to 5.99 eV, or 36% of its mean size."}, "AlCl3": {"reaction": "AlCl3(g) → 1/2 [AlCl3]2(g)", "electronic energy, and free energy at 200, 300 and 400 °C with each gas at 1 bar, in eV": {"rev-vdW-DF2": [-0.63, -0.22, -0.14, -0.06], "r²SCAN+rVV10": [-0.72, -0.3, -0.23, -0.15], "optB88-vdW": [-0.65, -0.24, -0.16, -0.08], "RPBE": [-0.46, -0.05, 0.03, 0.11]}, "agreement": "The functionals disagree on the sign at 300 °C, where they differ by up to 0.26 eV, or 186% of its mean size."}, "H2": "none"}, "decomposition_in_the_gas": {"method": "Single points in Gaussian bases in our DFT code, on PBE0-D3(BJ) structures, for the single steps that a search with the learned potential OrbMol-v2 found likeliest. Saddles have transition-state theory's rates, and bonds that break without one a ceiling, from rejoining at every collision. The rates are for 10 Pa of the vapour in 100 Pa of N2, and are forward ones alone, so less is lost where the products rejoin. Surfaces, chains and routes of several steps aren't counted, and can be far faster. Against 5 measured rates of silanes' and aluminium alkyls' eliminations at high pressure, the rates were off by a mean factor of 18.1 in ωB97M-V, 19.8 in PBE0-D3(BJ) and 86.0 in r²SCAN-D4. As free-energy barriers, in ωB97M-V, 8 differences between them of over 0.2 eV (0.68 on average) were 29% off, and 100% had the right sign. So ωB97M-V missed our pass mark (tenfold, with differences under 50% off and 85% right in sign). No transition metal's rate was checked, nor the slowing at low pressure. These rates aren't in the simulation.", "Ni(PF3)4": {"fastest_at_400_°C": "Ni(PF3)4 → Ni(PF3)3 + PF3", "log10 of a ceiling on the calculated channels' forward rate per second at 200, 300 and 400 °C": {"ωB97M-V": [4.4, 6.3, 6.7], "PBE0-D3(BJ)": [3.4, 6.0, 6.6], "r²SCAN-D4": [0.8, 4.1, 6.1], "ωB97M(2)": [-0.8, 2.8, 5.3], "CCSD(T)": [2.4, 5.4, 6.5]}}, "AlCl3": {"fastest_at_400_°C": "AlCl3 → AlCl2 + Cl", "log10 of a ceiling on the calculated channels' forward rate per second at 200, 300 and 400 °C": {"ωB97M-V": [-40.4, -30.4, -24.0], "PBE0-D3(BJ)": [-38.6, -28.8, -22.6], "r²SCAN-D4": [-38.8, -29.1, -22.9], "ωB97M(2)": [-39.3, -29.6, -23.4], "CCSD(T)": [-39.3, -29.6, -23.4]}, "notes_on_the_results": {"doubts": ["The splitting of Al2Cl6 isn't counted as decomposition. In ωB97M-V, 0.134% of the formula units in 10 Pa are single AlCl3 at 100 °C, and 99.8% at 400 °C. The total lacks their reactions with each other, and the oligomers' own channels."]}}, "H2": {"fastest_at_400_°C": "H2 → 2 H", "log10 of a ceiling on the calculated channels' forward rate per second at 200, 300 and 400 °C": {"ωB97M-V": [-39.8, -31.6, -25.8], "PBE0-D3(BJ)": [-38.0, -30.1, -24.5], "r²SCAN-D4": [-39.4, -31.3, -25.6], "ωB97M(2)": [-39.8, -31.6, -25.8], "CCSD(T)": [-40.2, -31.9, -26.1]}}}}, "simulated_growth": {"about": "Simulated every 25 °C. Growth is the metal's atoms a nm² in the last cycle, and counts from 0.15. It's unlimited, as in chemical vapour deposition, if it's over 30 or if a dose of the precursor by itself still deposits over a quarter as much after 200 to 1,900 s of it, on the shared steps, which lack any traps or routes that this cycle's add. That deposit may then still be changing, by tenfold or more. What one reactant deposits otherwise is named at about that share, and etching is a net loss of the metal. Such rates assume an endless supply of gas. Self-limited growth needn't be saturated, since the cycle may clear the residues that stop a reactant by itself. A window is where growth is self-limited, the metal's share of the deposit is within 9 at.% of the film's, the precursor doesn't go on depositing with its residues, and no foreign solid is named. One is named only if it's favoured at the end of every dose (in unlimited growth, of the precursor's), among the elements and the incomplete set of compounds, nearly all binary, that were calculated. The face also has to hold over one atom a nm² of each of its foreign elements, even if only in whole ligands, so a solid may be favoured within a window too. Of several, the one that gains most for each of its atoms is named, though another may be more stable. All four functionals put every checked deposition from a halide, a carbonyl or RuO4 too far uphill, by about half of its enthalpy's mean size, so a lack of growth, or etching, may be false even where they agree.", "doubt": "In rev-vdW-DF2 at 400 °C a dose converts or removes nearly all of the main solid in the one layer within reach, so with a deeper reach it might go on.", "rev-vdW-DF2": {"outcomes": {"50 to 375 °C": "no growth of NiAl", "400 °C": "no growth of NiAl; a dose converts or removes nearly all of the main solid within reach, so the amounts may depend on that assumed depth", "425 to 625 °C": "no growth of NiAl", "650 °C": "etching"}, "°C": [100, 150, 200, 250, 300, 350, 400], "Ni in a cycle": [0, 0, 0, 0, 0, 0, 0], "Al in a cycle": [0, 0, 0, 0, 0, 0, -0.0084], "Ni from the precursor alone": [0, 0, 0, 0, 0, 0, 0], "still_changing_in_the_last_cycle": "400 and 550 °C", "where_the_film_loses_almost_only_Al,_which_can't_last": "375 °C", "at_400_°C_where_the_cycles_give_no_growth": {"left_on_each_nm2": {"Ni*": 0.11}, "most_limiting_step": "None was found within a few cycles, but making Ni(PF3)4* → Ni(PF3)3* + PF3* ten times faster both ways helps later. Over the last 20 of 200 more cycles the mean growth is 0.00018 with that haste, and 1.4e-05 without. No other step was followed so long."}}, "r²SCAN+rVV10": {"outcomes": {"50 to 600 °C": "no growth of NiAl", "625 to 650 °C": "no growth of NiAl; a dose converts or removes nearly all of the main solid within reach, so the amounts may depend on that assumed depth"}, "°C": [100, 150, 200, 250, 300, 350, 400], "Ni in a cycle": [0, 0, 0, 0, 0, 0, 0], "Al in a cycle": [0, 0, 0, 0, 0, 0, 0.0051], "Ni from the precursor alone": [0, 0, 0, 0, 0, 0, 0], "still_changing_in_the_last_cycle": "450 and 575 °C", "where_the_film_loses_almost_only_Al,_which_can't_last": "500 to 550 °C", "at_400_°C_where_the_cycles_give_no_growth": {"left_on_each_nm2": {"AlCl*": 3.4, "Al*": 2.8}, "most_limiting_step": "Ni(PF3)4* → Ni(PF3)3* + PF3*, in the dose and purge of Ni(PF3)4. Its barrier on the bare face is 1.52 eV. Made ten times faster both ways, it raises the growth a few cycles later from 1.2e-06 to 1.2e-05, the most of 16 tried that pile up no residue. Over the last 20 of 200 more cycles the mean growth is 1.2e-05 with that haste, and 1.2e-06 without."}}, "optB88-vdW": {"outcomes": {"50 to 600 °C": "no growth of NiAl", "625 to 650 °C": "etching, with solid Ni12P5 favoured"}, "°C": [100, 150, 200, 250, 300, 350, 400], "Ni in a cycle": [0, 0, 0, 0, 0, 0, 0], "Al in a cycle": [0, 0, 0, 0, 0, -0.01, 0], "Ni from the precursor alone": [0, 0, 0, 0, 0, 0, 0], "still_changing_in_the_last_cycle": "350 °C", "where_the_film_loses_almost_only_Al,_which_can't_last": "325 and 375 °C", "at_400_°C_where_the_cycles_give_no_growth": {"left_on_each_nm2": {"Ni*": 0.65, "P*": 0.17}, "most_limiting_step": "None was confirmed. Making Ni(PF3)4* → Ni(PF3)3* + PF3* ten times faster both ways raises the growth a few cycles later from 0.002 to 0.018, the most of 14 tried that pile up no residue, but that gain fades. Over the last 20 of 200 more cycles the mean growth is 0.003 with that haste, and 0.0017 without. No other step was followed so long."}}, "RPBE": {"outcomes": {"50 to 475 °C": "no growth of NiAl", "500 to 575 °C": "etching", "600 to 650 °C": "etching; a dose converts or removes nearly all of the main solid within reach, so the amounts may depend on that assumed depth"}, "°C": [100, 150, 200, 250, 300, 350, 400], "Ni in a cycle": [0, 0, 0, 0, 0, 0, -0.0075], "Al in a cycle": [0, 0, 0, 0, 0, -0.013, -0.0086], "Ni from the precursor alone": [0, 0, 0, 0, 0, 0, 0], "still_changing_in_the_last_cycle": "350 and 400 to 425 °C", "where_the_film_loses_almost_only_Al,_which_can't_last": "325 and 375 °C", "at_400_°C_where_the_cycles_give_no_growth": {"left_on_each_nm2": {"Ni*": 1.2}}}, "rev-vdW-DF2, if every adsorbate crowds every other": {"50 to 375 °C": "no growth of NiAl", "400 °C": "no growth of NiAl; a dose converts or removes nearly all of the main solid within reach, so the amounts may depend on that assumed depth", "425 to 625 °C": "no growth of NiAl", "650 °C": "etching"}, "rev-vdW-DF2, if a metal atom can join or leave the film with one halogen, as at a kink": {"50 to 375 °C": "no growth of NiAl", "400 °C": "no growth of NiAl; a dose converts or removes nearly all of the main solid within reach, so the amounts may depend on that assumed depth", "425 to 625 °C": "no growth of NiAl", "650 °C": "etching"}}, "one_simulated_cycle": {"about": "Cycle 100 of rev-vdW-DF2's simulation at 400 °C, on each nm². Only the largest amounts are given.", "doses": [{"dose": "Ni(PF3)4", "gases_given_off_less_taken_up": {}, "left_after_its_purge": {"Ni*": 0.11}, "change_in_solids": {}}, {"dose": "AlCl3", "gases_given_off_less_taken_up": {"AlCl(g)": 0.04, "[AlCl3]2(g)": -0.02, "AlCl3(g)": 0.0085}, "left_after_its_purge": {"Ni*": 0.11, "Cl*": 0.054}, "change_in_solids": {}}, {"dose": "H2", "gases_given_off_less_taken_up": {"HCl(g)": 0.054, "H2(g)": -0.027}, "left_after_its_purge": {"Ni*": 0.11}, "change_in_solids": {}}]}, "simulated_window_up_to_400_°C": {"rev-vdW-DF2": "none", "r²SCAN+rVV10": "none", "optB88-vdW": "none", "RPBE": "none", "agreement": "No functional has one.", "rev-vdW-DF2, if every adsorbate crowds every other": "none", "rev-vdW-DF2, if a metal atom can join or leave the film with one halogen, as at a kink": "none"}}